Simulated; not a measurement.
{"formula": "CsBa2SnS4Cl", "space_group": "P2_1/c", "property": "relaxed structure and ground state", "method": {"name": "LAK", "program": "VASP 6.6.1", "in_general": "The crystal is relaxed with density functional theory in VASP, a plane-wave PAW code, using LAK, a meta-GGA functional, with spin. DFT starts from a learned potential's guess (PET-MAD or PET-OMat) where that lies near the starting structure, and from the starting structure too where the guess goes far. A few collinear magnetic orders are tried wherever a moment survives, and the relaxation keeps the starting symmetry unless such an order lowers it. All this is at 0 K, for perfectly ordered crystals, without zero-point energy, spin–orbit coupling, a Hubbard U or long-range dispersion forces. VASP gives the energies, forces and stresses, and our own optimiser moves the atoms and the cell, with the stress corrected for the finite cutoff."}, "caution": "Some of these results are doubtful; see the notes after them.", "values": {"volume_Å3_per_atom": 32.15, "density_g_per_cm3": 3.96, "formation_energy_eV_per_atom": -1.859, "band_gap_eV": 3.37, "least_direct_gap_eV": 3.38, "magnetic_order": "none"}, "structure": {"cell": {"a": 10.077, "b": 8.981, "c": 12.791, "beta": 90.85}, "sites": [["Cs", "4e", 0.0223, 0.088, 0.3262], ["Ba", "4e", 0.2478, 0.6026, 0.4765], ["Ba", "4e", 0.4789, 0.0972, 0.321], ["Sn", "4e", 0.2574, 0.1859, 0.5981], ["S", "4e", 0.0608, 0.1775, 0.0577], ["S", "4e", 0.2806, 0.1242, 0.7811], ["S", "4e", 0.2843, 0.5373, 0.9985], ["S", "4e", 0.4441, 0.1587, 0.0634], ["Cl", "4e", 0.2837, 0.6693, 0.7243]], "relaxed_in": "LAK", "starting_structure": "a measured one from the Crystallography Open Database", "before_relaxation": {"space_group": "P2_1/c", "cell": {"a": 9.946, "b": 8.793, "c": 12.532, "beta": 90.75}, "sites": [["Cs", "4e", 0.0214, 0.0842, 0.3283], ["Ba", "4e", 0.2477, 0.602, 0.4766], ["Ba", "4e", 0.4796, 0.0921, 0.3224], ["Sn", "4e", 0.2576, 0.1886, 0.5996], ["S", "4e", 0.0596, 0.1749, 0.0592], ["S", "4e", 0.2813, 0.1278, 0.7847], ["S", "4e", 0.2826, 0.5386, 0.9997], ["S", "4e", 0.4465, 0.1598, 0.0626], ["Cl", "4e", 0.2836, 0.6718, 0.726]]}}, "measured": ["Measured at 153 K: a = 9.946 Å, b = 8.793 Å, c = 12.532 Å and β = 90.75° (Li et al., Journal of Solid State Chemistry, 2015; COD 1561913). The relaxed volume is 5.6% larger. In the measured cell, the relaxed fractional coordinates put every atom within 0.06 Å of its measured place."], "notes_on_the_results": {"notes": ["Relaxed CsBa₂SnS₄Cl: space group P2_1/c, 36 atoms in the primitive cell, 32.15 Å³ per atom, 3.96 g/cm³", "Neighbours: Cs has 7 S at 3.55 to 4.07 Å, 2 Cl at 3.75 and 3.82 Å and 1 Sn at 3.87 Å. Ba1 has 6 S at 3.19 to 3.32 Å and 2 Cl at 3.24 and 3.84 Å. Ba2 has 6 S at 3.24 to 3.82 Å, 2 Cl at 3.24 and 3.33 Å and 1 Sn at 3.81 Å [1 more S at 4.27 Å]. Sn has 4 S (1 at 2.38, 2 at 2.39 and 1 at 2.41 Å) [SnS₄ tetrahedron, angles 104 to 115°]. S1 has 1 Sn at 2.38 Å, 2 Ba at 3.21 and 3.32 Å and 3 Cs (1 at 3.55, 1 at 3.65 and 1 at 4.07 Å). S2 and S3 have 1 Sn at 2.39 to 2.41 Å, 3 Ba at 3.24 to 3.41 Å and 2 Cs at 3.59 to 3.87 Å. S4 has 1 Sn at 2.39 Å and 4 Ba (3 at 3.19 to 3.36 and 1 at 3.82 Å). Cl has 4 Ba (2 at 3.24, 1 at 3.33 and 1 at 3.84 Å) and 2 Cs at 3.75 and 3.82 Å.", "Formation energy: −1.859 eV per atom, from bcc Cs (space group Im-3m), bcc Ba (space group Im-3m), grey Sn (space group Fd-3m), orthorhombic S₈ (space group Fddd) and Cl₂ molecules.", "Magnetism: no moments survive from a start with parallel spins.", "Band gap (LAK): 3.37 eV, indirect, from the zone-boundary point k = (0, 0.5, 0.5) to Γ. The least direct gap is 3.38 eV, at the zone-boundary point k = (0, 0.5, 0.5). Here k is in the reciprocal axes of the conventional cell.", "With the PAW file Sn_sv_GW, LAK's forces can be rough on this run's grid, so the atoms' positions and the cell may be slightly off, and with them the gap and its edges' k-points."], "on_the_method": {"caveats": ["With the PAW file Sn_sv_GW, LAK's forces can be rough on this run's grid, so the atoms' positions and the cell may be slightly off, and with them the gap and its edges' k-points."]}}, "run_times": {"this_calculation": ["The learned potential PET-MAD, first guess at the structure, which DFT may not use (36 atoms): 11 s on 4 vCPUs (Intel Xeon).", "VASP, LAK single point, 2 runs (36 atoms): 12 min (24 k-points) and 16 min (4 k-points, spin-polarised, light settings) on 16 vCPUs (AMD EPYC).", "The learned potential PET-OMat, finite-difference Hessian to precondition DFT's relaxation (36 atoms): 10 s on 4 vCPUs (Intel Xeon).", "VASP, LAK relaxation (36 atoms, 4 k-points, 9 steps): 36 min on 16 vCPUs (AMD EPYC).", "VASP, LAK single point with band energies (36 atoms, 8 k-points, bands at 84 k-points): 76 min on 16 vCPUs (Intel Xeon).", "Together these used 37 vCPU-hours."]}}